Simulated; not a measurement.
{"formula": "SrZrO3", "space_group": "R-3", "property": "band gap", "method": {"name": "HSE06, without phonons or spin–orbit coupling, but for the values that name the coupling", "program": "dft"}, "notes": ["HSE06's band edges were sought on its k-mesh, at points where the ground state's bands lie at or near their edges, and where its own levels pointed to a narrower gap. So a place that symmetry doesn't fix is usually taken from those bands, and is only rough.", "Coordinates of k are in the reciprocal axes of the conventional cell."], "values": {"band_gap_eV": 6.33, "gap_type": "indirect", "valence_top_at": "near k = (0.03, 0.4, 0.6)", "conduction_bottom_at": "Γ", "least_direct_gap_eV": 6.39, "least_direct_gap_at": "Γ", "band_gap_with_spin_orbit_eV": 6.33}, "structure": {"cell": {"a": 5.689, "c": 16.04}, "sites": [["Sr", "6c", 0, 0, 0.1344], ["Zr", "6c", 0, 0, 0.3471], ["O", "18f", 0.0162, 0.4049, 0.926]], "relaxed_in": "r²SCAN", "starting_structure": "a calculated one from the Open Quantum Materials Database"}, "ground_state": {"method": "r²SCAN", "program": "dft", "energy_above_hull_meV_per_atom": 69, "band_gap_eV": 5.37, "magnetic_order": "none"}, "notes_on_the_results": {"notes": ["Spin–orbit coupling doesn't change the gap in r²SCAN on this structure, and so is taken not to change HSE06's.", "The remaining notes are on the crystal's structure and ground state.", "The crystal lies 69 meV per atom above another structure of this formula, a measured one (COD 1528398) in space group Pnma."], "on_the_method": {"known_error": "In our tests on 19 crystals other than halides to which it gave over 6 eV, HSE06 missed the measured gap, mostly an edge of absorption, by 0.65 eV on average, and was usually too narrow."}}, "run_times": {"this_property": ["HSE06 single point with band energies (10 atoms, 50 k-points, bands at 6 k-points): 15 s on 16 vCPUs (AMD EPYC).", "r²SCAN+SOC single point with band energies (10 atoms, 4×4×4 k-mesh, with a search for the band edges over many further k-points): 7 s on 16 vCPUs (AMD EPYC).", "Together these used 5.9 vCPU-minutes.", "Of these, the runs added for a study of the band edges with spin–orbit coupling (methods run: r²SCAN+SOC) used 1.9 vCPU-minutes.", "A calculation may also rest on runs that weren't added for it."]}}